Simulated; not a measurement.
{"material": "amorphous Si₄₃N₃₁H₂₆ at 2.597 g/cm³", "family": "covalent amorphous films", "design": {"base": "Si", "second": "N", "second_percent": 31, "third": "H", "third_percent": 26, "fourth": null, "fourth_percent": 0, "packing": 102}, "nominal_atomic_percent": {"H": 26.0, "N": 31.0, "Si": 43.0}, "method": "One cell of this glass, which learned potentials quenched from the melt and DFT then relaxed. One cell's values scatter about the glass's. Springs hindered gas molecules from forming while it was hot, and where there is Si they also hinder any O from bonding to C or H. The density is an input. So fast a quench leaves far more dangling bonds than a real film has, and the composition may really crystallise or unmix. VASP then calculated the cells in r²SCAN+rVV10 at one k-point, without spin. A cell counts as relaxed if no force is over 0.15 eV/Å. A learned potential proposes how the ions follow a strain or a field, and directions in which it slides are pinned. That can leave one cell's modulus a fifth too high. The moduli are Voigt's averages, an upper bound. Neighbours are counted within 0.4 Å of the sum of their covalent radii but not across four-membered rings, and their means are over the atoms other than hydrogen. The mean bond length averages each kind of bond's median, and leaves out bonds to hydrogen. The formation energy is from the elements' crystals and molecules, whose runs had their own cutoff and k-meshes, with no correction. The electrons' responses are plain r²SCAN's. The spectrum is of independent electrons on a finer mesh, with the empty bands raised by HSE06's shift. The index is at 633 nm, from ε∞ in a finite field, with that spectrum's dispersion. A defect's absorption can pull a cell's index below √ε∞.", "check_against_measurements": {"summary": "Against measurements on deposited films, at their measured densities, this method's mean error, and its root-mean-square error in a change, were: Young's modulus 15% high and 31% (9 cases, and 4 with no value); index 31% high and 76% (10 cases, and 7 with no value); dielectric constant κ 4% low and 23% (13 cases, and 1 with no value). Over amorphous materials of all sorts, they were 1% high and 2% for 50 bond lengths, and 1% high and 13% for 53 coordination numbers. The index did no better than predicting no change. No formation energy or thermal conductivity was compared.", "properties": {"Young's modulus": {"bar": "missed, with an error in a change of 31%, against a bar of 22% and 143% for predicting no change", "least_change_taken_as_resolved": "37%"}, "dielectric constant κ": {"bar": "missed, with an error in a change of 23%, against a bar of 15% and 40% for predicting no change", "least_change_taken_as_resolved": "27%"}, "mean bond length": {"bar": "missed, with an error in a change of 2.7% among films, against a bar of 2% and 22% for predicting no change", "least_change_taken_as_resolved": "4%"}, "mean coordination number": {"bar": "missed, with an error in a change of 13% (15% among films), against a bar of 10% and 69% for predicting no change", "least_change_taken_as_resolved": "17%"}}, "failed": {"refractive index": "an error in a change of 76%, against a bar of 3.5% and 18% for predicting no change"}}, "atoms_in_the_cell": {"H": 32, "N": 38, "Si": 53}, "density_g_per_cm3": 2.597, "youngs_modulus_gpa": 148.491, "mean_coordination": 3.626, "mean_bond_length_angstrom": 1.867, "formation_energy_ev_per_atom": -0.504, "pressure_gpa": 5.747, "bulk_modulus_gpa": 104.976, "shear_modulus_gpa": 58.727, "failures": [], "structure_from_the_learned_potential": {"cubic_cell_side_angstrom": 10.949, "positions_angstrom": {"H": [[7.925, 1.585, 0.474], [7.172, 5.123, 7.568], [10.286, 6.824, 4.241], [0.391, 4.263, 1.347], [4.965, 10.502, 6.003], [1.593, 5.285, 4.622], [0.528, 9.379, 5.809], [6.567, 2.917, 9.997], [1.479, 7.142, 8.062], [9.404, 4.907, 2.074], [9.924, 8.377, 1.007], [10.204, 4.646, 5.189], [5.03, 8.513, 4.551], [9.511, 3.179, 0.239], [10.105, 7.807, 7.221], [8.098, 7.827, 6.966], [5.936, 2.352, 7.988], [8.586, 4.649, 9.954], [4.757, 1.001, 8.337], [10.872, 10.551, 4.316], [3.331, 3.207, 4.181], [10.402, 5.327, 10.92], [9.668, 0.64, 0.172], [9.364, 8.672, 5.369], [3.059, 3.345, 6.314], [0.719, 6.811, 5.867], [1.261, 3.545, 5.131], [0.365, 8.792, 4.275], [9.157, 5.73, 6.934], [0.192, 4.744, 3.414], [10.42, 6.468, 1.796], [4.083, 1.589, 5.6]], "N": [[5.037, 9.802, 2.061], [5.353, 7.013, 2.138], [5.721, 0.491, 10.72], [7.091, 5.028, 1.145], [5.104, 4.319, 2.85], [3.931, 7.057, 8.912], [0.844, 7.351, 10.364], [3.379, 8.098, 0.42], [9.415, 10.357, 7.069], [7.794, 9.622, 1.154], [0.825, 1.946, 0.386], [3.21, 10.458, 4.331], [9.563, 9.432, 9.67], [2.253, 0.421, 7.057], [1.933, 4.496, 10.294], [0.963, 9.286, 8.24], [3.227, 1.844, 10.128], [5.666, 7.119, 6.709], [4.804, 1.45, 3.015], [5.632, 8.546, 10.597], [4.034, 4.213, 8.561], [0.914, 10.193, 10.838], [4.339, 5.15, 0.276], [3.584, 9.965, 9.205], [10.737, 0.901, 8.858], [2.728, 7.669, 4.287], [2.679, 0.347, 1.67], [7.885, 0.914, 8.883], [6.281, 5.908, 9.568], [10.916, 1.5, 6.133], [2.922, 3.169, 1.65], [1.425, 8.622, 1.989], [3.097, 5.952, 6.525], [8.133, 7.247, 10.488], [1.445, 2.946, 8.113], [1.984, 5.943, 1.626], [3.352, 8.771, 6.722], [5.324, 4.501, 5.87]], "Si": [[4.051, 2.974, 2.921], [8.626, 9.548, 2.724], [4.053, 8.477, 9.883], [2.775, 4.679, 0.812], [2.677, 3.282, 9.255], [10.491, 10.878, 2.908], [9.2, 7.824, 4.176], [8.079, 2.708, 5.985], [6.36, 10.644, 1.205], [4.328, 0.561, 9.647], [9.576, 4.369, 6.507], [4.629, 5.529, 9.57], [2.804, 0.868, 5.427], [1.285, 10.245, 1.558], [7.042, 1.546, 10.259], [2.529, 9.871, 7.822], [6.781, 8.326, 7.406], [7.653, 5.585, 10.572], [5.77, 7.204, 3.815], [10.133, 2.147, 3.179], [4.043, 7.28, 7.232], [0.355, 4.334, 7.969], [0.541, 5.576, 9.974], [3.55, 8.949, 5.021], [3.933, 4.355, 6.857], [6.558, 1.165, 2.959], [9.292, 10.881, 8.684], [0.06, 0.699, 10.513], [0.351, 8.944, 9.795], [0.551, 5.949, 2.664], [2.471, 1.785, 0.748], [0.887, 2.148, 4.798], [4.835, 5.162, 4.32], [7.967, 2.796, 3.67], [3.925, 10.933, 2.78], [2.855, 6.024, 4.724], [7.628, 10.677, 4.464], [6.384, 10.384, 6.382], [4.866, 8.327, 1.209], [10.685, 9.145, 7.004], [10.652, 2.992, 1.157], [6.678, 7.622, 9.623], [9.362, 0.721, 5.882], [1.223, 7.911, 3.512], [1.888, 7.48, 0.81], [5.468, 5.383, 1.535], [1.362, 6.139, 7.022], [8.813, 8.688, 0.104], [6.547, 5.633, 6.357], [8.036, 4.797, 2.585], [7.685, 6.227, 4.418], [6.946, 1.419, 7.469], [0.857, 1.397, 7.596]]}}, "structure_relaxed_by_dft": {"cubic_cell_side_angstrom": 10.949, "positions_angstrom": {"H": [[7.861, 1.574, 0.53], [7.387, 5.317, 7.536], [10.524, 7.91, 4.33], [0.371, 4.255, 1.359], [4.883, 10.676, 6.255], [1.907, 5.235, 4.318], [0.324, 9.269, 5.753], [6.512, 2.934, 10.028], [1.4, 7.164, 7.868], [9.451, 4.778, 1.927], [9.882, 8.353, 1.037], [10.4, 4.376, 5.195], [5.148, 8.812, 4.863], [9.495, 3.143, 0.217], [9.97, 7.785, 7.223], [8.063, 7.82, 7.051], [5.871, 2.287, 8.083], [8.598, 4.664, 9.81], [4.642, 0.947, 8.297], [10.763, 10.44, 4.301], [3.343, 3.224, 4.232], [10.392, 5.323, 10.899], [9.62, 0.653, 0.153], [8.676, 8.681, 5.411], [3.163, 3.314, 6.258], [0.723, 6.619, 5.688], [1.302, 3.537, 5.163], [1.068, 9.18, 4.438], [9.372, 5.779, 6.852], [0.187, 4.737, 3.482], [10.383, 6.515, 2.032], [4.026, 1.608, 5.633]], "N": [[4.974, 9.775, 2.049], [5.526, 6.945, 2.055], [5.681, 0.478, 10.683], [7.131, 4.919, 1.055], [5.158, 4.286, 2.831], [3.88, 7.038, 8.908], [0.836, 7.334, 10.361], [3.349, 8.021, 0.467], [9.336, 10.37, 7.082], [7.726, 9.621, 1.132], [0.802, 1.931, 0.396], [3.229, 10.47, 4.347], [9.513, 9.42, 9.673], [2.195, 0.379, 7.032], [1.931, 4.48, 10.304], [0.882, 9.25, 8.22], [3.213, 1.845, 10.157], [5.668, 7.122, 6.72], [4.763, 1.456, 2.961], [5.57, 8.545, 10.598], [4.021, 4.214, 8.535], [0.859, 10.168, 10.852], [4.312, 5.115, 0.281], [3.476, 9.935, 9.234], [10.724, 0.885, 8.854], [2.96, 7.664, 4.195], [2.615, 0.326, 1.692], [7.883, 0.963, 8.925], [6.238, 5.905, 9.558], [10.876, 1.493, 6.122], [2.877, 3.168, 1.694], [1.342, 8.585, 2.037], [3.136, 5.915, 6.456], [8.086, 7.236, 10.481], [1.457, 2.918, 8.106], [1.921, 5.926, 1.674], [3.299, 8.742, 6.724], [5.457, 4.521, 5.873]], "Si": [[4.034, 3.001, 2.953], [8.476, 9.572, 2.733], [3.979, 8.448, 9.912], [2.739, 4.674, 0.851], [2.688, 3.273, 9.255], [10.394, 10.821, 2.905], [9.03, 7.907, 4.2], [8.03, 2.745, 5.998], [6.276, 10.611, 1.179], [4.259, 0.534, 9.634], [9.61, 4.362, 6.444], [4.591, 5.516, 9.572], [2.781, 0.841, 5.419], [1.223, 10.214, 1.58], [7.001, 1.565, 10.285], [2.461, 9.824, 7.804], [6.739, 8.352, 7.436], [7.653, 5.553, 10.5], [6.197, 7.249, 3.709], [10.143, 2.103, 3.169], [4.028, 7.266, 7.22], [0.365, 4.3, 7.962], [0.557, 5.563, 9.972], [3.7, 8.972, 5.035], [4.018, 4.339, 6.813], [6.501, 1.145, 2.943], [9.252, 10.884, 8.709], [0.032, 0.695, 10.514], [0.305, 8.923, 9.795], [0.578, 5.997, 2.836], [2.446, 1.78, 0.778], [0.875, 2.159, 4.812], [5.135, 5.249, 4.278], [7.96, 2.746, 3.656], [3.887, 10.919, 2.786], [3.113, 6.032, 4.61], [7.534, 10.727, 4.477], [6.326, 10.426, 6.421], [4.861, 8.256, 1.241], [10.565, 9.118, 7.008], [10.633, 2.997, 1.153], [6.622, 7.622, 9.632], [9.298, 0.747, 5.893], [1.34, 7.994, 3.651], [1.834, 7.456, 0.858], [5.52, 5.321, 1.485], [1.384, 6.073, 6.904], [8.776, 8.667, 0.116], [6.648, 5.71, 6.331], [8.097, 4.677, 2.489], [8.101, 5.896, 4.428], [6.943, 1.459, 7.501], [0.828, 1.378, 7.584]]}}, "run_times": ["melt and quenches on learned NEPs in LAMMPS, and an anneal on PET-MAD-S 1.6, 6 runs (122 to 123 atoms): 3,406 to 6,017 s each on 4 vCPUs (AMD EPYC, Intel Xeon).", "r²SCAN+rVV10 relaxation in VASP, 6 runs (122 to 123 atoms): 506 to 2,365 s each on 16 vCPUs (AMD EPYC, Intel Xeon).", "r²SCAN response to a field in VASP, 4 runs (122 to 123 atoms): 752 to 1,958 s each on 16 vCPUs (AMD EPYC, Intel Xeon).", "r²SCAN+rVV10 force constants in VASP, 4 runs (122 to 123 atoms): 385 to 659 s each on 16 vCPUs (AMD EPYC, Intel Xeon).", "r²SCAN+rVV10 elastic constants in VASP, 6 runs (122 to 123 atoms): 673 to 1,348 s each on 16 vCPUs (AMD EPYC, Intel Xeon).", "HSE06 levels in VASP, 4 runs (122 to 123 atoms): 113 to 219 s each on 16 vCPUs (AMD EPYC, Intel Xeon).", "r²SCAN optical spectrum in VASP, 4 runs (122 to 123 atoms): 390 to 584 s each on 16 vCPUs (AMD EPYC, Intel Xeon)."]}